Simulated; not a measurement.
{"series": "Responses to fields and strains: Fluorite oxides with 4 La on cation sites, 2 Ge on cation sites and 2 anion vacancies, in a cell of 32 formula units, stress-free", "what_changes": "the host", "about": "These values are gathered from the members' own records, and the series may have further members that aren't given here. A pair of members is compared in the methods that have both. The methods disagree on it if two put it in opposite orders, each by more than any stated margin, and it's otherwise too close to tell if one is within that margin. Signs are counted likewise. A percentage is null where the mean size is within the margin. Agreement between methods doesn't show that they're right.", "quantities": [{"quantity": "the polar phase's mean static permittivity", "methods_and_checks": ["DFT, for one domain at 0 K, from structures that the learned potential PET-MAD proposed. Each functional has its own relaxations. Against measurements, the static permittivity of stress-free cells in r²SCAN+rVV10 had errors of −31 to +145% (8 values) in HfO2 and its alloys and −11 to +27% (6 values) in ZrO2 and its alloys."], "members": [{"member": "Hf0.5Zr0.5O2", "note": "In LDA and HSE06 the polar cell lies 25% of the way from the pure phase to the tetragonal phase, so its piezoelectric constants can be far from an undistorted one's.", "r²SCAN+rVV10": 24.9, "r²SCAN": 25.5, "PBEsol": 25.5, "LDA": 24.7, "HSE06": 24.4}, {"member": "HfO2", "note": "In every method the polar cell lies 35 to 38% of the way from the pure phase to the tetragonal phase, so its piezoelectric constants can be far from an undistorted one's. In r²SCAN+rVV10 and r²SCAN the polar cell would deform if it were wholly free, so its permittivity is only that of a held cell.", "r²SCAN": 24.9, "PBEsol": 25.6, "HSE06": 24.3}, {"member": "ZrO2", "note": "In every method the polar cell lies 27 to 30% of the way from the pure phase to the tetragonal phase, so its piezoelectric constants can be far from an undistorted one's. Of two searches for the stress-free polar phase, before any neutral vacancy was added, the less distorted cell was kept, which lay 27% of the way to another phase or variant. The other, at 43%, was 5 meV per formula unit lower in r²SCAN+rVV10.", "r²SCAN+rVV10": 26.8, "r²SCAN": 27.2, "PBEsol": 28.3, "HSE06": 26.4}]}, {"quantity": "the polar phase's e33, in C/m²", "methods_and_checks": ["DFT, for one domain at 0 K, from structures that the learned potential PET-MAD proposed. Each functional has its own relaxations. Signs are for an axis along the polarisation, as counted from the fluorite structure. This quantity wasn't checked against measurements in HfO2 or ZrO2."], "members": [{"member": "Hf0.5Zr0.5O2", "note": "In LDA and HSE06 the polar cell lies 25% of the way from the pure phase to the tetragonal phase, so its piezoelectric constants can be far from an undistorted one's.", "PBEsol": -0.42, "LDA": -0.38, "HSE06": -0.5}, {"member": "HfO2", "note": "No value in r²SCAN+rVV10. It's unstable against some strain, so nothing that rests on its stiffness is given. In every method the polar cell lies 35 to 38% of the way from the pure phase to the tetragonal phase, so its piezoelectric constants can be far from an undistorted one's. In r²SCAN+rVV10 and r²SCAN the polar cell would deform if it were wholly free.", "HSE06": -1.31}, {"member": "ZrO2", "note": "In every method the polar cell lies 27 to 30% of the way from the pure phase to the tetragonal phase, so its piezoelectric constants can be far from an undistorted one's. Of two searches for the stress-free polar phase, before any neutral vacancy was added, the less distorted cell was kept, which lay 27% of the way to another phase or variant. The other, at 43%, was 5 meV per formula unit lower in r²SCAN+rVV10.", "r²SCAN": -0.61, "PBEsol": -0.79, "HSE06": -0.66}]}, {"quantity": "the polar phase's d33 with its plane clamped, in pm/V", "methods_and_checks": ["DFT, for one domain at 0 K, from structures that the learned potential PET-MAD proposed. Each functional has its own relaxations. Signs are for an axis along the polarisation, as counted from the fluorite structure. This quantity wasn't checked against measurements in HfO2 or ZrO2."], "members": [{"member": "Hf0.5Zr0.5O2", "note": "In LDA and HSE06 the polar cell lies 25% of the way from the pure phase to the tetragonal phase, so its piezoelectric constants can be far from an undistorted one's.", "r²SCAN": -1.69, "PBEsol": -1.35, "LDA": -1.01, "HSE06": -1.73}, {"member": "HfO2", "note": "No value in r²SCAN+rVV10. It's unstable against some strain, so nothing that rests on its stiffness is given. In every method the polar cell lies 35 to 38% of the way from the pure phase to the tetragonal phase, so its piezoelectric constants can be far from an undistorted one's. In r²SCAN+rVV10 and r²SCAN the polar cell would deform if it were wholly free. The polar phase's softest strain has a modulus of 9 GPa in PBEsol and 3 GPa in HSE06, so the constants d that involve it are uncertain.", "HSE06": -5.35}, {"member": "ZrO2", "note": "In every method the polar cell lies 27 to 30% of the way from the pure phase to the tetragonal phase, so its piezoelectric constants can be far from an undistorted one's. Of two searches for the stress-free polar phase, before any neutral vacancy was added, the less distorted cell was kept, which lay 27% of the way to another phase or variant. The other, at 43%, was 5 meV per formula unit lower in r²SCAN+rVV10.", "r²SCAN": -2.0, "PBEsol": -2.58, "HSE06": -2.11}]}, {"quantity": "the tetragonal phase's mean static permittivity", "methods_and_checks": ["DFT, for one domain at 0 K, from structures that the learned potential PET-MAD proposed. Each functional has its own relaxations. Against measurements, the static permittivity of stress-free cells in r²SCAN+rVV10 had errors of −31 to +145% (8 values) in HfO2 and its alloys and −11 to +27% (6 values) in ZrO2 and its alloys."], "members": [{"member": "Hf0.5Zr0.5O2", "note": "In every method the tetragonal cell has distorted with the cell's own period, and only 21 to 62% of the Hf and Zr that could have eight bonds keep them. That can halve its permittivity. The tetragonal phase's ions don't respond linearly to fields of ±1 MV/cm in r²SCAN+rVV10, so its linear values may hold only for much smaller ones. The tetragonal phase's atoms moved further after its cell was relaxed, which leaves a stress of 0.4 GPa in r²SCAN+rVV10.", "r²SCAN+rVV10": 27.3, "PBEsol": 37.5, "LDA": 38.6, "HSE06": 24.9}, {"member": "HfO2", "note": "In every method the tetragonal cell has distorted with the cell's own period, and only 21 to 36% of the Hf and Zr that could have eight bonds keep them. That can halve its permittivity.", "r²SCAN+rVV10": 27.0, "r²SCAN": 32.5, "PBEsol": 28.8, "LDA": 27.2, "HSE06": 26.3}, {"member": "ZrO2", "note": "In every method the tetragonal cell has distorted with the cell's own period, and only 21 to 62% of the Hf and Zr that could have eight bonds keep them. That can halve its permittivity.", "r²SCAN+rVV10": 32.7, "r²SCAN": 35.1, "PBEsol": 34.8, "LDA": 32.4, "HSE06": 30.6}], "agreement": {"margin": 0.3, "all methods": {"on_each_member's_sign": {"agree": 3, "disagree": 0}, "on_each_pair's_order": {"agree": 1, "disagree": 2}}, "PBEsol against r²SCAN+rVV10": {"on_each_member's_sign": {"agree": 3, "disagree": 0}, "on_each_pair's_order": {"agree": 1, "disagree": 1, "too_close_to_tell": 1}, "mean_difference": 4.7, "mean_absolute_difference_as_percent_of_the_mean_size": 16.2, "mean_absolute_difference_in_changes_between_members_as_percent_of_their_mean_size": 147.4}, "LDA against r²SCAN+rVV10": {"on_each_member's_sign": {"agree": 3, "disagree": 0}, "on_each_pair's_order": {"agree": 1, "disagree": 1, "too_close_to_tell": 1}, "mean_difference": 3.73, "mean_absolute_difference_as_percent_of_the_mean_size": 13.6, "mean_absolute_difference_in_changes_between_members_as_percent_of_their_mean_size": 203.5}, "HSE06 against r²SCAN+rVV10": {"on_each_member's_sign": {"agree": 3, "disagree": 0}, "on_each_pair's_order": {"agree": 2, "disagree": 0, "too_close_to_tell": 1}, "mean_difference": -1.73, "mean_absolute_difference_as_percent_of_the_mean_size": 6.0, "mean_absolute_difference_in_changes_between_members_as_percent_of_their_mean_size": 29.8}, "r²SCAN against r²SCAN+rVV10": {"on_each_member's_sign": {"agree": 2, "disagree": 0}, "on_each_pair's_order": {"agree": 1, "disagree": 0}, "mean_difference": 3.95, "mean_absolute_difference_as_percent_of_the_mean_size": 13.2, "mean_absolute_difference_in_changes_between_members_as_percent_of_their_mean_size": 54.4}}}, {"quantity": "the monoclinic phase's mean static permittivity", "methods_and_checks": ["DFT, for one domain at 0 K, from structures that the learned potential PET-MAD proposed. Each functional has its own relaxations. Against measurements, the static permittivity of stress-free cells in r²SCAN+rVV10 had errors of −31 to +145% (8 values) in HfO2 and its alloys and −11 to +27% (6 values) in ZrO2 and its alloys."], "members": [{"member": "Hf0.5Zr0.5O2", "r²SCAN+rVV10": 20.1, "r²SCAN": 20.7, "PBEsol": 21.2, "LDA": 20.0, "HSE06": 20.0}, {"member": "HfO2", "note": "In r²SCAN+rVV10, r²SCAN and HSE06 the monoclinic cell lies 25 to 26% of the way from the pure phase to the polar phase, so its permittivity can be far from an undistorted one's.", "r²SCAN+rVV10": 19.5, "r²SCAN": 20.0, "PBEsol": 20.5, "LDA": 19.1, "HSE06": 19.4}, {"member": "ZrO2", "note": "In HSE06 the monoclinic cell lies 28% of the way from the pure phase to the polar phase, so its permittivity can be far from an undistorted one's.", "r²SCAN+rVV10": 20.3, "PBEsol": 21.3, "LDA": 19.9, "HSE06": 22.7}], "agreement": {"margin": 0.2, "all methods": {"on_each_member's_sign": {"agree": 3, "disagree": 0}, "on_each_pair's_order": {"agree": 2, "disagree": 0, "too_close_to_tell": 1}}, "PBEsol against r²SCAN+rVV10": {"on_each_member's_sign": {"agree": 3, "disagree": 0}, "on_each_pair's_order": {"agree": 2, "disagree": 0, "too_close_to_tell": 1}, "mean_difference": 1.03, "mean_absolute_difference_as_percent_of_the_mean_size": 5.2, "mean_absolute_difference_in_changes_between_members_as_percent_of_their_mean_size": 12.5}, "LDA against r²SCAN+rVV10": {"on_each_member's_sign": {"agree": 3, "disagree": 0}, "on_each_pair's_order": {"agree": 2, "disagree": 0, "too_close_to_tell": 1}, "mean_difference": -0.3, "mean_absolute_difference_as_percent_of_the_mean_size": 1.5, "mean_absolute_difference_in_changes_between_members_as_percent_of_their_mean_size": 37.5}, "HSE06 against r²SCAN+rVV10": {"on_each_member's_sign": {"agree": 3, "disagree": 0}, "on_each_pair's_order": {"agree": 2, "disagree": 0, "too_close_to_tell": 1}, "mean_difference": 0.733, "mean_absolute_difference_as_percent_of_the_mean_size": 4.3, "mean_absolute_difference_in_changes_between_members_as_percent_of_their_mean_size": 312.5}, "r²SCAN against r²SCAN+rVV10": {"on_each_member's_sign": {"agree": 2, "disagree": 0}, "on_each_pair's_order": {"agree": 1, "disagree": 0}, "mean_difference": 0.55, "mean_absolute_difference_as_percent_of_the_mean_size": 2.8, "mean_absolute_difference_in_changes_between_members_as_percent_of_their_mean_size": 16.7}}}]}